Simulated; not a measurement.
{"formula": "Pu3Al", "space_group": "Pm-3m", "property": "orbital make-up of the electronic states", "method": {"name": "r²SCAN, with Löwdin's projections of the states", "program": "our DFT code", "known_error": "In our tests on 61 crystals, our DFT code and VASP agreed within 0.05 eV on a centre and 1 point on a share nine times in ten, but another choice of orbitals often changes a share by 10 to 60% of itself, and typically moves a centre by 0.1 eV, or by 0.3 for an early metal's d and 0.7 for a metal's p."}, "notes": ["Our DFT code projects the states on free atoms' orbitals, made orthogonal by Löwdin's method, and our own script averages over energy, so counts and shares are approximate.", "A shell's centre is the mean energy of the middle 80% of its filled states, over all its element's atoms, and its marks are the means around their 10% and 90% points. Its count includes its share of the bonds, so a formally empty shell has one too.", "Energies are from the Fermi level, and states are counted down to −12 eV, or −17 for Pu 6d and Al 3p. A shell may have gaps between its marks, so its centre is a mean and needn't be a level. Weight in a distant band can pull a mark far out, and the centre too.", "In reality the 5f states of Pu are much changed by spin–orbit coupling and by correlation, which are left out, so their figures are only a rough guide.", "Densities of states are of both spins, and are converged to about 5%, except beside narrow peaks and in dips. Those at the Fermi level are averaged over about 0.1 eV, so beside a steep edge they take in its tail.", "The rest of the states lies in shells that aren't named, such as most elements' outer s, or in no orbital, as between the atoms. Most metals' empty p shells aren't projected on, so their neighbours' counts and shares take in part of that weight.", "The d shell of Pu is wide enough to take in part of the neighbours' states, so its weight in the filled states and at the Fermi level can be too high.", "The remaining notes are on the crystal's structure and ground state.", "A partly filled 5f shell has several states in r²SCAN, and a calculation can end in one that is up to 0.1 eV per atom above the lowest, with another gap and another ranking of the magnetic orders. In our tests, r²SCAN's volumes for metals with moments on plutonium ran from 6% too small to 10% too large.", "The ground state's moments on plutonium are the spins alone, without the orbital moments that spin–orbit coupling brings. The real moments on plutonium, and their order, may be quite different, and in many such metals they vanish.", "DFT can miss strong correlation in the 5f bands of plutonium, so the real states at the Fermi level may be quite different.", "r²SCAN can give a metal moments that are too large, or that the real one lacks, and can choose the wrong order."], "caution": "The crystal's structure or ground state is in some doubt; see the notes after the results.", "structure": {"cell": {"a": 4.645}, "sites": [["Pu", "3c", 0, 0.5, 0.5], ["Al", "1a", 0, 0, 0]], "relaxed_in": "r²SCAN", "starting_structure": "a calculated one from the Open Quantum Materials Database"}, "values": {"filled_shells": {"Pu 6d": {"electrons_per_atom": 2.2, "centre_eV": -1.7, "lower_mark_eV": -4.2, "upper_mark_eV": -0.4}, "Pu 5f": {"electrons_per_atom": 5.4, "centre_eV": -1.05, "lower_mark_eV": -1.8, "upper_mark_eV": -0.5}, "Al 3p": {"electrons_per_atom": 1.7, "centre_eV": -1.35, "lower_mark_eV": -2.9, "upper_mark_eV": -0.3}}, "states_at_the_fermi_level_per_eV_per_atom": 0.66, "mean_states_per_eV_per_atom_in_ranges_from_the_fermi_level": {"−1.5 to 0 eV": 2.96, "−0.3 to 0 eV": 1.32, "0 to 0.3 eV": 0.5, "0 to 1.5 eV": 1.48}, "shares_at_the_fermi_level_percent": {"Pu 5f": 48, "Pu 6d": 35, "Al 3p": 10, "the rest": 7}, "states_at_the_fermi_level_per_eV_per_atom_of_its_element": {"Pu 6d": 0.31, "Pu 5f": 0.42, "Al 3p": 0.28}}, "ground_state": {"method": "r²SCAN", "program": "our DFT code", "energy_above_hull_meV_per_atom": 0, "magnetic_order": "ferromagnetic"}, "notes_on_the_results": {"notes": ["Within 1.5 eV of the Fermi level the density of states, per eV and atom and averaged over about 0.1 eV, is highest (5.23) at −0.95 eV. It stays above half of that from −1.48 to −0.53 eV. Within 1.5 eV of the Fermi level it is lowest (0.50) at +0.15 eV.", "The remaining notes are on the crystal's structure and ground state.", "Spin–orbit coupling takes the ground state's density of states at the Fermi level from 0.66 to 1.03 per eV per atom. So large a change may come from a sharp peak, and is then unreliable."]}, "run_times": {"this_property": ["Our DFT code, r²SCAN single point with density of states (4 atoms, 8×8×8 k-mesh, 14×14×14 k-mesh for the density of states, spin-polarised): 34 s on 4 vCPUs (AMD EPYC)."]}}